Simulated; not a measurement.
{"property": "adsorption energy beyond DFT", "adsorbate": "O", "adsorbate_name": "oxygen atom", "adsorbate_formula": "O", "surface": "θ-TaN(0001), with a full layer of NH in the places of the next N", "series": ["Adsorption of single atoms on θ-TaN(0001), with a full layer of NH in the places of the next N, changing the element", "Adsorption of OHx on θ-TaN(0001), with a full layer of NH in the places of the next N, changing the number of H", "Adsorption of O on NHx-ended nitrides, changing the nitride"], "definition": "The energy of the slab with one adsorbate, less those of the relaxed clean slab and the free adsorbate, so that a negative one means binding. It has no zero-point, thermal or spin–orbit term.", "slab": "The slab was cut from the bulk crystal, with 7 atomic layers, and Ta outermost on both sides. The lowest 3 are held at the bulk's places. Its cell has 48 Ta, 48 N and 12 H, and one adsorbate on one side, which is 1.12 per nm².", "structures": "A value beyond DFT is from single points on r²SCAN+rVV10's lattice and structures, and not at its own minimum. The structure with the adsorbate is the lowest found in which it stays whole, from poses that learned potentials proposed. It is bonded to 1 Ta of the surface. Within the slab 3 Ta–N bonds opened.", "methods": {"RPA": "Exact exchange and the RPA's correlation on PBEsol's orbitals, with PAW, cutoffs of 570 eV for the orbitals and 200 eV for the response, and the DFT code's own corrections for that cutoff and for the mesh. It takes the whole slab, without spin, in a cell 26 Å high, with a shifted 2×2 mesh, and the free adsorbate in a box, spin-polarised, with 2 unpaired electrons. The slab has Fermi–Dirac smearing of 0.1 eV.", "the functionals": "Plane-wave PAW DFT, with a dipole correction and Gaussian smearing of 0.2 eV, extrapolated to none. r²SCAN+rVV10 relaxed the slabs at a cutoff of 570 eV with a shifted 2×2 mesh, and their energies are single points with a shifted 3×3 mesh. rev-vdW-DF2, vdW-DF2 and RPBE each relaxed the lowest structure and its references again, with no search of its own (so a looser form may be lower in it) and with the slab scaled to its own lattice, at 510 eV (570 for vdW-DF2). The free adsorbate is in a box, at Γ with 0.01 eV of smearing. The DFT code's cutoffs are the middle of a smooth edge, and its single points have its search for lower electronic states. The slab's runs have no spin, and that with the adsorbate was tested for a magnetic state."}, "known_errors": {"beyond DFT": "This sort of face and adsorbate is unchecked against measurements. In tests of convergence alone, a finer mesh or a higher response cutoff moved the RPA by 0.01 eV (1%) on average.", "the functionals": "This sort of face wasn't checked against measurements. On others r²SCAN+rVV10 mostly bound small adsorbates too strongly, with mean errors of 23% for atoms, radicals and CO on bare metals, 31% for other molecules there and 41% on bare conducting compounds. Against the RPA on its own structures, on Cu, Ru, Mo and TiN, r²SCAN+rVV10 bound molecules more strongly by 0.42 eV on average (44%, in 38 cases), and atoms and radicals by 0.45 eV (12%, in 17). rev-vdW-DF2 did so by 21% and 13%. In 70 random cases, two searches that were at least as thorough as this one differed by over 0.05 eV in five (by up to 1.2 eV, or about 50%), and in a sixth only one of them found a minimum with the molecule whole. So a lower structure is missed in a few per cent or more. In 25 cases, 1.3 to 2 times the area moved the energy by 0.02 eV on average (1%), and 0.19 at most. On ten metallic faces two more held layers moved CO's and O's energies by 0.06 eV on average (2%), and by 0.13 at most."}, "notes": ["θ-TaN has the structure of WC, and isn't the usual hexagonal phase, ε. Barrier films are mostly cubic or amorphous. The full, ordered layer is an idealised ending."], "doubts": ["Some of these results are doubtful; see the notes after them."], "adsorption_energy_eV": {"RPA": -4.34, "r²SCAN+rVV10": -5.41, "rev-vdW-DF2": -5.2, "vdW-DF2": -6.14, "RPBE": -5.21}, "agreement": "All the methods agree on the sign.", "structure": {"about": "In Å, from the slab's nearest atom, with z along the outward normal.", "cell_ang": [[10.15, 0.0, 0.0], [-5.075, 8.79, 0.0], [0.0, 0.0, 28.0]], "adsorbate": ["O 0.00 0.00 1.73"], "nearest_atoms_of_the_slab": ["Ta 0.00 0.00 0.00", "H -2.52 0.00 0.14", "H 1.26 -2.19 0.14", "H 1.26 2.19 0.15", "N -1.88 0.00 -0.64", "N 0.94 -1.62 -0.64", "N 0.94 1.62 -0.64", "H -1.60 2.77 0.12", "H 3.20 0.00 0.12", "H -1.60 -2.78 0.12", "N 0.89 1.55 -3.56", "N -1.79 0.00 -3.56", "N 0.89 -1.55 -3.56"]}, "notes_on_the_results": {"doubts": ["In r²SCAN+rVV10, the DFT code gave the warning unconfirmed_nonmagnetic_state for the slab with the adsorbate."]}, "run_times": ["the RPA on PBEsol's orbitals, in the DFT code, 2 runs (108 to 109 atoms): 183 to 184 s each on one H200.", "the RPA on PBEsol's orbitals, in the DFT code (1 atoms): 11 s on one H100."]}